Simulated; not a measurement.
{"material": "amorphous SiO₂/largely crystalline HfO₂ with an oxide layer of 50% La and 50% Pa", "family": "dipole layers between amorphous silica and largely crystalline hafnia", "design": {"dopant": "La", "codopant": "Pa", "share": 50}, "added_cations_1e14_per_cm2": {"La": 3.63, "Pa": 3.63}, "method": "Learned potentials made this structure. NEP89 quenched the two films, and PET-MAD relaxed them, and then, with every mass set to 25 u, melted the middle of the stack at 5000 K, held it at 3200 K for 4.5 ps, cooled it to 1400 K in 9 ps and then to 100 K, and relaxed it. r²SCAN at 500 eV (PAW, Γ point, dipole correction) then relaxed it for up to 12 steps, towards 0.12 eV/Å. Atoms tagged 0 stayed where the potentials put them, and those tagged 2 moved as one body. The undoped stacks' and crystalline oxides' values were calculated beforehand in the DFT code, with the same PAW files. A threshold shift is the vacuum step of a blank, which is the same stack with a layer of HfO₂, less this stack's.", "check_against_measurements": "This method missed its check: for six elements, differences between mean shifts were 0.32 V off, where 0.25 was allowed and predicting no change gives 0.44. That supports a large change's direction, and not its size. The other quantities are unchecked. No measured shift was compared for Pa.", "limits": "There is no silicon channel, gate metal or fixed charge, and the layer was put at the interface by hand. The potentials have no explicit long-range electrostatics. PET-MAD's energies favour large dipoles more than r²SCAN's do, so it probably exaggerates differences between layers. The slab's free faces can set its gap. The melt's height is fixed by an assumed volume for each oxide, which the added thickness mostly repeats.", "note": "This is one small glass. Its step scatters from glass to glass by 0.6 to 1.2 V, depending on the layer, so only the mean of many is a prediction. A state's shares are as the DFT code divides it among the atoms, and another division would give other shares.", "zero_of_the_shifts": "The blank only adds HfO₂ to HfO₂, which should shift nothing, yet its vacuum step lies 0.26 ± 0.05 V from that of the stack with no layer, for an unknown cause. So the zero of these shifts is unsure by about that much, and those from the blank were mostly more negative than the measured ones.", "threshold_shift_of_all_cells_V": {"mean": -0.387, "standard_error": 0.07, "cells": 128, "mean_from_the_stack_with_no_layer": -0.122}, "r2SCAN": {"vacuum_step_hafnia_less_silica_eV": -1.073, "slab_gap_eV": 2.742, "highest_filled_state_shares": {"Si": 0.0, "O": 0.95, "Hf": 0.05, "Pa": 0.0, "La": 0.0}, "lowest_empty_state_shares": {"Si": 0.0, "O": 0.09, "Hf": 0.01, "Pa": 0.9, "La": 0.0}, "threshold_shift_V": -0.533, "largest_force_left_eV_per_angstrom": 1.016, "dopants": {"La": {"effective_coordination_number": 5.65, "oxygen_bond_angstrom": 2.457, "share_of_its_oxygens_on_Si": 0.35, "share_of_its_oxygens_on_Hf": 0.6}, "Pa": {"effective_coordination_number": 5.73, "oxygen_bond_angstrom": 2.197, "share_of_its_oxygens_on_Si": 0.42, "share_of_its_oxygens_on_Hf": 0.62}}, "Si_O_Si_bridges": 41, "oxygens_on_one_Si": 14, "O_O_bonds": 0}, "structure_from_the_learned_potentials": {"cell_angstrom": [10.5, 10.5, 30.0], "elements": "Si Si O O Si O O Si O Si Si Si O O O O Si Si O O O O Si O O O O O Si O Si O O O O O Si O Si O Si O O O O O O O O O Si O Si Si Si Si O Si O O O O O Si Si O O O O O O Si O Hf O Hf O O O O O O O O O Hf O Hf Hf O O O O O O Hf Hf O Hf Hf O O O O O O Hf Hf O Hf Hf Hf O O Hf O Hf O O Hf O Hf O O Hf Hf O Hf O O O O O O Hf O O O O Hf O Hf O O O Pa La O Pa Pa O O O O O La O O O Pa O O O O La O O La", "tags": "011000010001101000101101010110100101011010111000000101110001111011010101222121111121211212211212111121122221112122212222222212112221112211221111111111111111111111111111", "positions_angstrom": [[4.136, 7.156, 6.616], [6.572, 1.601, 13.684], [8.329, 9.407, 13.856], [8.192, 3.64, 8.934], [0.783, 10.255, 6.268], [3.46, 0.611, 9.3], [5.888, 6.121, 8.834], [3.917, 8.262, 12.021], [10.328, 5.417, 8.212], [1.398, 2.364, 6.761], [1.23, 7.497, 6.187], [8.906, 0.041, 12.757], [8.492, 7.218, 12.28], [1.045, 3.868, 6.337], [4.585, 2.577, 10.747], [9.166, 0.664, 9.133], [3.33, 0.616, 7.692], [4.938, 7.411, 9.231], [6.698, 0.68, 15.028], [4.761, 0.127, 7.153], [3.851, 2.546, 15.528], [4.189, 10.216, 16.048], [5.347, 4.935, 7.812], [2.763, 1.17, 11.875], [4.253, 4.158, 8.721], [8.082, 3.948, 11.691], [7.31, 9.97, 7.369], [1.423, 6.487, 10.117], [9.583, 8.119, 11.376], [4.71, 5.647, 6.496], [8.998, 3.716, 10.393], [0.608, 2.029, 8.142], [0.932, 1.259, 5.632], [1.028, 0.29, 10.153], [3.703, 7.352, 8.174], [10.17, 4.839, 10.588], [5.804, 9.42, 7.437], [4.95, 5.026, 11.229], [8.381, 7.774, 13.829], [8.168, 1.87, 6.987], [0.028, 1.371, 9.523], [9.794, 10.191, 6.864], [4.922, 8.943, 13.106], [5.194, 1.184, 12.931], [2.926, 9.244, 11.194], [0.265, 6.257, 5.743], [1.03, 7.616, 7.816], [5.348, 8.243, 6.369], [2.071, 10.156, 7.286], [5.714, 8.797, 8.941], [7.937, 3.423, 7.36], [10.014, 2.432, 10.624], [8.584, 0.428, 7.611], [2.568, 0.185, 10.604], [4.055, 4.067, 10.333], [1.208, 5.164, 11.039], [6.418, 3.913, 7.184], [10.377, 4.962, 6.65], [2.784, 7.264, 5.759], [4.686, 7.493, 10.82], [9.048, 9.648, 11.404], [10.25, 0.681, 13.296], [1.317, 8.644, 18.164], [0.256, 6.779, 8.981], [4.077, 2.04, 12.168], [6.927, 7.3, 14.345], [2.973, 2.084, 7.063], [9.64, 7.615, 9.829], [0.846, 8.879, 5.416], [2.427, 4.166, 10.652], [8.918, 4.305, 6.406], [2.961, 3.412, 14.49], [3.46, 0.196, 24.52], [10.079, 7.194, 23.056], [5.946, 1.944, 22.756], [0.594, 10.468, 18.823], [5.943, 5.444, 22.763], [4.655, 7.064, 20.962], [3.889, 1.966, 19.084], [0.248, 5.095, 15.524], [9.107, 4.231, 17.566], [4.548, 7.601, 15.982], [0.694, 8.942, 22.764], [4.146, 8.469, 18.455], [0.692, 5.445, 22.769], [0.312, 7.258, 19.343], [9.685, 3.887, 20.626], [2.166, 1.945, 24.148], [5.93, 1.402, 19.584], [8.708, 3.693, 24.524], [8.669, 1.95, 22.56], [9.238, 7.173, 17.904], [7.004, 10.272, 19.49], [3.422, 1.951, 22.564], [6.87, 5.549, 16.82], [10.079, 3.694, 23.053], [2.737, 1.673, 20.649], [9.812, 6.966, 20.935], [2.347, 5.12, 16.998], [2.818, 8.776, 16.808], [5.944, 8.943, 22.761], [5.748, 1.388, 17.565], [9.687, 9.237, 19.476], [3.42, 8.942, 22.567], [3.457, 3.694, 24.522], [8.666, 5.443, 22.568], [2.165, 5.443, 24.153], [3.526, 8.678, 20.373], [9.564, 7.377, 14.871], [7.849, 8.635, 18.846], [2.165, 8.942, 24.151], [3.763, 1.464, 17.123], [8.708, 0.197, 24.514], [8.706, 7.194, 24.526], [7.414, 8.942, 24.149], [2.961, 4.914, 15.054], [10.082, 0.194, 23.047], [6.267, 3.693, 24.574], [3.417, 5.443, 22.566], [7.416, 1.945, 24.144], [3.456, 7.193, 24.521], [4.832, 0.195, 23.05], [6.269, 0.196, 24.574], [1.017, 3.692, 24.58], [3.456, 5.312, 20.443], [7.414, 5.443, 24.151], [1.689, 9.127, 15.003], [8.921, 5.883, 16.408], [1.019, 0.195, 24.574], [1.016, 7.196, 24.584], [6.266, 7.194, 24.576], [4.933, 4.004, 20.915], [4.585, 0.306, 20.92], [0.964, 5.488, 18.487], [4.828, 3.694, 23.049], [8.668, 8.94, 22.566], [7.134, 2.946, 19.313], [2.195, 7.137, 20.298], [0.694, 1.946, 22.761], [4.829, 7.192, 23.05], [6.786, 7.002, 19.296], [5.553, 6.834, 17.646], [6.819, 8.536, 17.059], [2.146, 10.207, 20.262], [6.557, 3.127, 14.173], [0.19, 3.394, 18.922], [6.423, 5.11, 12.861], [2.194, 3.72, 20.388], [5.795, 9.149, 15.084], [1.328, 7.19, 14.125], [1.976, 6.973, 16.27], [1.864, 3.178, 17.414], [3.071, 7.221, 12.938], [0.377, 8.016, 12.355], [2.105, 0.304, 17.299], [7.376, 2.842, 16.673], [3.717, 3.339, 13.071], [1.455, 2.78, 14.342], [10.025, 1.237, 17.675], [9.988, 3.838, 13.876], [0.994, 5.256, 12.686], [9.274, 2.484, 15.193], [0.746, 1.612, 20.041], [8.416, 5.007, 14.472], [7.476, 4.93, 20.513], [7.76, 1.178, 12.656], [3.948, 5.525, 18.259], [0.483, 0.791, 15.422]]}, "structure_after_r2SCAN": {"cell_angstrom": [10.5, 10.5, 30.0], "elements": "Si Si O O Si O O Si O Si Si Si O O O O Si Si O O O O Si O O O O O Si O Si O O O O O Si O Si O Si O O O O O O O O O Si O Si Si Si Si O Si O O O O O Si Si O O O O O O Si O Hf O Hf O O O O O O O O O Hf O Hf Hf O O O O O O Hf Hf O Hf Hf O O O O O O Hf Hf O Hf Hf Hf O O Hf O Hf O O Hf O Hf O O Hf Hf O Hf O O O O O O Hf O O O O Hf O Hf O O O Pa La O Pa Pa O O O O O La O O O Pa O O O O La O O La", "tags": "011000010001101000101101010110100101011010111000000101110001111011010101222121111121211212211212111121122221112122212222222212112221112211221111111111111111111111111111", "positions_angstrom": [[4.136, 7.156, 6.616], [6.274, 1.379, 13.525], [8.672, 9.476, 13.854], [8.192, 3.64, 8.934], [0.783, 10.255, 6.268], [3.46, 0.611, 9.3], [5.888, 6.121, 8.834], [3.795, 8.149, 11.974], [10.328, 5.417, 8.212], [1.398, 2.364, 6.761], [1.23, 7.497, 6.187], [8.746, 0.099, 12.565], [8.296, 7.332, 12.206], [1.045, 3.868, 6.337], [4.484, 2.538, 10.758], [9.166, 0.664, 9.133], [3.33, 0.616, 7.692], [4.938, 7.411, 9.231], [6.482, 0.489, 14.882], [4.761, 0.127, 7.153], [3.741, 2.622, 15.567], [3.764, 10.036, 15.863], [5.347, 4.935, 7.812], [2.516, 1.146, 11.749], [4.253, 4.158, 8.721], [8.122, 3.764, 11.72], [7.31, 9.97, 7.369], [1.387, 6.445, 10.134], [9.493, 8.088, 11.308], [4.71, 5.647, 6.496], [9.0, 3.664, 10.37], [0.608, 2.029, 8.142], [0.932, 1.259, 5.632], [0.975, 0.145, 10.009], [3.703, 7.352, 8.174], [10.06, 4.876, 10.533], [5.804, 9.42, 7.437], [4.825, 4.982, 11.246], [8.36, 7.832, 13.786], [8.168, 1.87, 6.987], [0.043, 1.338, 9.492], [9.794, 10.191, 6.864], [4.768, 8.779, 13.109], [4.82, 1.0, 12.919], [2.875, 9.184, 11.134], [0.265, 6.257, 5.743], [1.03, 7.616, 7.816], [5.348, 8.243, 6.369], [2.071, 10.156, 7.286], [5.714, 8.797, 8.941], [7.937, 3.423, 7.36], [10.098, 2.447, 10.571], [8.584, 0.428, 7.611], [2.496, 0.103, 10.518], [3.966, 4.025, 10.312], [1.114, 5.082, 10.994], [6.418, 3.913, 7.184], [10.377, 4.962, 6.65], [2.784, 7.264, 5.759], [4.666, 7.448, 10.807], [9.068, 9.655, 11.302], [9.864, 1.178, 13.031], [0.811, 8.353, 17.903], [0.256, 6.779, 8.981], [3.838, 1.967, 12.108], [6.909, 7.425, 14.352], [2.973, 2.084, 7.063], [9.589, 7.598, 9.765], [0.846, 8.879, 5.416], [2.328, 4.096, 10.557], [8.918, 4.305, 6.406], [2.719, 3.248, 14.445], [2.901, -0.268, 24.283], [9.521, 6.73, 22.82], [5.387, 1.481, 22.52], [0.106, 10.128, 18.615], [5.385, 4.98, 22.527], [4.118, 6.635, 20.725], [3.441, 1.573, 18.888], [-0.031, 4.794, 15.486], [8.603, 4.028, 17.539], [4.226, 7.426, 15.787], [0.136, 8.478, 22.527], [3.688, 8.147, 18.273], [0.134, 4.981, 22.533], [-0.148, 6.953, 19.158], [9.272, 3.455, 20.465], [1.608, 1.481, 23.912], [5.48, 1.056, 19.396], [8.15, 3.229, 24.288], [8.11, 1.486, 22.324], [8.778, 6.985, 17.665], [6.589, 9.947, 19.398], [2.863, 1.488, 22.328], [6.454, 5.303, 16.544], [9.521, 3.23, 22.817], [2.249, 1.3, 20.413], [9.066, 6.492, 20.536], [1.868, 4.839, 16.818], [2.42, 8.567, 16.666], [5.386, 8.479, 22.524], [5.313, 1.042, 17.387], [9.278, 8.911, 19.411], [2.862, 8.478, 22.331], [2.899, 3.23, 24.286], [8.108, 4.979, 22.331], [1.607, 4.979, 23.916], [3.056, 8.339, 20.189], [9.47, 7.156, 14.751], [7.418, 8.272, 18.822], [1.607, 8.479, 23.915], [3.308, 1.261, 16.929], [8.15, -0.267, 24.278], [8.148, 6.73, 24.29], [6.856, 8.479, 23.912], [2.558, 4.793, 14.883], [9.524, -0.269, 22.811], [5.708, 3.229, 24.337], [2.858, 4.979, 22.33], [6.858, 1.481, 23.908], [2.898, 6.729, 24.285], [4.274, -0.269, 22.813], [5.711, -0.268, 24.338], [0.458, 3.229, 24.344], [2.999, 4.905, 20.21], [6.856, 4.979, 23.915], [1.405, 8.854, 14.804], [8.592, 5.604, 16.242], [0.461, -0.269, 24.338], [0.458, 6.732, 24.347], [5.708, 6.731, 24.34], [4.31, 3.478, 20.688], [4.074, -0.154, 20.686], [0.459, 5.194, 18.26], [4.27, 3.23, 22.812], [8.11, 8.476, 22.329], [6.651, 2.612, 19.084], [1.653, 6.821, 20.109], [0.136, 1.482, 22.524], [4.271, 6.728, 22.814], [6.284, 6.642, 19.116], [5.114, 6.524, 17.455], [6.376, 8.32, 17.042], [1.653, 9.838, 20.033], [6.355, 2.922, 13.944], [-0.234, 3.062, 18.725], [6.374, 5.038, 12.803], [1.65, 3.361, 20.103], [5.486, 9.005, 15.126], [1.183, 6.884, 14.016], [1.686, 6.748, 16.164], [1.48, 2.884, 17.288], [2.888, 7.074, 12.78], [0.254, 7.844, 12.286], [1.647, 0.058, 17.075], [6.868, 2.62, 16.525], [3.456, 3.233, 13.025], [1.28, 2.456, 14.404], [9.562, 0.861, 17.426], [9.781, 3.476, 13.772], [0.858, 5.008, 12.635], [8.98, 2.334, 15.196], [0.282, 1.273, 19.789], [8.233, 4.797, 14.31], [7.191, 4.657, 20.208], [7.317, 0.85, 12.389], [3.521, 5.221, 18.072], [-0.032, 0.366, 15.257]]}, "run_times": ["melt and quench of 2 cells with the learned potential PET-MAD, 64 runs (168 atoms): 1,933 to 6,230 s each on 4 vCPUs (AMD EPYC, Intel Xeon).", "r²SCAN relaxation, 128 runs (168 atoms): 371 to 2,107 s each on 16 vCPUs (AMD EPYC, Intel Xeon).", "HSE06 single point, 4 runs (168 atoms): 621 to 896 s each on 16 vCPUs (AMD EPYC, Intel Xeon)."]}